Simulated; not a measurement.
{"series": "Guests making the same hops into vacancies of amorphous Ni₆₀Nb₄₀, in which only the guest changes", "guest": "In", "host": "amorphous Ni₆₀Nb₄₀", "what": "One In atom on a site of Nb or Ni, hopping into a vacancy of that site's element beside it. A real glass needn't diffuse by vacancies, which can close up, above all when it's warm.", "method": "Plane-wave PAW DFT in our DFT code, in neutral cells at the host's own lattice, with a Gaussian smearing of 0.1 eV and no vibrational terms. r²SCAN relaxed the atoms to about 0.025 eV/Å, and ran climbing-image elastic bands to 0.06, at the one k-point (¼, ¼, ¼) and without the program's default test that a top has only one unstable direction. Its energies are single points with a search for lower electronic states, on a shifted 2×2×2 mesh, with a smooth cutoff centred on 510 eV, and are extrapolated to no smearing. PBEsol and RPBE have the same structures, scaled to the host's volume in that functional, with no relaxation or search of their own, so a very low barrier can come out negative. They start from r²SCAN's state, or for a foreign guest from V to Ni afresh, with a moment on it.", "search": "The learned potential PET-MAD-S 1.6 tried 96 random vacancies, each with up to three of its nearest like atoms. 64 stayed open at both ends of a hop with a barrier, and each took its easiest such hop. r²SCAN ran 12 of them for the host's own atom, and these are among those that it confirmed. So they aren't a fair sample of all its sites, and probably favour that atom over a guest. A guest starts from that atom's band. The potential also relaxed three bowed paths for it, and r²SCAN ran the lowest that went another way, if that was about as low. Other neighbours' hops, and the vacancy's way back round the guest, weren't tried.", "definitions": "The substitution energy is that of exchanging a host atom for the guest, with both elements as reservoirs. It and the binding count from any lower state to which the host relaxed once its atom was put back (host_settled_by_eV). A vacancy's formation energy is against its own element too. The binding is positive where the guest makes the vacancy cheaper to form. The barrier is the path's top over its start. The activation over the host's own atom is the guest's barrier, less that atom's on the same hop and less the binding. An element's reference is its crystal, relaxed in each functional: body-centred tetragonal In; body-centred cubic Nb; face-centred cubic Ni (μB an atom: 0.7 in r²SCAN, 0.6 in PBEsol, 0.7 in RPBE). A rate is (kT/h) exp(−barrier/kT), with that prefactor assumed, for a guest that is already at the start. It ignores the hop back, and so is no rate of diffusion. Neighbours lie within 0.45 Å of the sum of the two covalent radii. Charges and volumes are Bader's, and are null where the program warned of unstable basins at or beside the guest, and for Be, whose charges proved erratic. Moments are Hirshfeld's, and in a host that is otherwise no magnet a small one on the cell alone may be an artefact. atoms_near lists those within 3.6 Å of the guest, by their x, y and z from it in Å. band is at the one k-point, and gives each image's distance of the guest from its start in Å, and its energy in eV. Of the other bands, an unfinished one was usually stopped as too high, so its top is no saddle, and one to no well ends under 0.05 eV below its top. band's_warnings are the program's own codes. estimated_change_at_a_relaxed_volume_eV comes from the pressures and the bulk modulus, and isn't included in any value.", "lab_check": "This missed its check. In 14 cases in glasses of metals alone, changes between guests in the main method's mean activation over the host's own atom were set against those in measured activation energies of diffusion (Hahn et al., 1987; Dörner and Mehrer, 1991; Sharma et al., 1994; Faupel et al., 2003). They were off by a mean of 0.28 eV, or 99% of their measured size, and 3 of the 6 over 0.3 eV had the right sign. No barrier, binding, substitution energy or vacancy's energy was checked by itself.", "known_errors": "Sites differ, and one guest's barriers in one host scatter by a median 60% of their mean. A missed path leaves a barrier too high. Twice as many bowed paths from another seed moved 48 barriers by a mean of 0.000 eV (0.0% of their mean size). Going from the one k-point to the mesh moved 1309 barriers of voids and vacancies by a mean of 0.05 eV (5% of their mean size), and a 3×3×3 mesh then moved 16 voids' barriers by a mean of 0.02 eV (1% of their mean size). VASP's r²SCAN, on the same structures, differed from 23 barriers by a mean of 0.005 eV (0.5% of their mean size). The test of a top's order left 13 voids' barriers unchanged, 12 of them in metallic glasses. Three more, in trial cells of nitrides, gave no comparison, as the repeat found a lower start. No larger cell was tried.", "the_host": {"cells": "3 periodic cells with no surface, chosen from four or five for a low energy and no strong Bragg peak, though so small a cell can be partly ordered or demixed. Learned potentials quenched them from the melt (NEP89, under 1 GPa, at about 1, 2 and 6 K/ps). The learned PET-MAD-S 1.6 annealed each briefly and kept whichever of 580 or more local disturbances, swaps of unlike atoms among them, lowered it, and r²SCAN relaxed it to about zero stress. Such a glass can still settle further, and a deposited film can be more porous, less pure or crystalline.", "atoms_in_a_cell": {"Nb": 40, "Ni": 60}, "in_r²SCAN_without_spin": {"density_g_cm3": 8.9, "one_cell's_rough_bulk_modulus_GPa": 210, "states_at_the_Fermi_level_per_eV_and_atom": 0.9, "mean_Bader_charges_e": {"Nb": 0.94, "Ni": -0.62}}}, "over_the_hops": {"on_Nb_sites": {"substitution_energy_eV": {"count": 2, "mean": {"r²SCAN": 0.16, "PBEsol": 0.19, "RPBE": 0.32}, "r²SCAN's_range": [0.01, 0.3], "r²SCAN's_standard_error": 0.15, "methods'_agreement_beyond_0.05_eV": {"on_each_member's_sign": {"agree": 1, "disagree": 0, "too_close_to_tell": 1}, "on_each_pair's_order": {"agree": 1, "disagree": 0}}}, "binding_to_the_vacancy_eV": {"count": 2, "mean": {"r²SCAN": 0.06, "PBEsol": 0.06, "RPBE": 0.1}, "r²SCAN's_range": [-0.06, 0.19], "r²SCAN's_standard_error": 0.12, "methods'_agreement_beyond_0.05_eV": {"on_each_member's_sign": {"agree": 1, "disagree": 0, "too_close_to_tell": 1}, "on_each_pair's_order": {"agree": 1, "disagree": 0}}}, "barrier_eV": {"count": 2, "mean": {"r²SCAN": 0.4, "PBEsol": 0.44, "RPBE": 0.41}, "r²SCAN's_range": [0.37, 0.43], "r²SCAN's_standard_error": 0.03, "methods'_agreement_beyond_0.05_eV": {"on_each_member's_sign": {"agree": 2, "disagree": 0}, "on_each_pair's_order": {"agree": 1, "disagree": 0}}}, "activation_over_the_host's_own_atom_eV": {"count": 2, "mean": {"r²SCAN": -0.46, "PBEsol": -0.49, "RPBE": -0.53}, "r²SCAN's_range": [-0.59, -0.34], "r²SCAN's_standard_error": 0.12, "methods'_agreement_beyond_0.05_eV": {"on_each_member's_sign": {"agree": 2, "disagree": 0}, "on_each_pair's_order": {"agree": 1, "disagree": 0}}}}, "on_Ni_sites": {"substitution_energy_eV": {"count": 2, "mean": {"r²SCAN": 1.14, "PBEsol": 1.22, "RPBE": 1.3}, "r²SCAN's_range": [1.08, 1.19], "r²SCAN's_standard_error": 0.06, "methods'_agreement_beyond_0.05_eV": {"on_each_member's_sign": {"agree": 2, "disagree": 0}, "on_each_pair's_order": {"agree": 0, "disagree": 0, "too_close_to_tell": 1}}}, "binding_to_the_vacancy_eV": {"count": 1, "mean": {"r²SCAN": 0.2, "PBEsol": 0.22, "RPBE": 0.22}, "methods'_agreement_beyond_0.05_eV": {"on_each_member's_sign": {"agree": 1, "disagree": 0}}}, "barrier_eV": {"count": 1, "mean": {"r²SCAN": 0.11, "PBEsol": 0.11, "RPBE": 0.01}, "methods'_agreement_beyond_0.05_eV": {"on_each_member's_sign": {"agree": 0, "disagree": 0, "too_close_to_tell": 1}}}, "activation_over_the_host's_own_atom_eV": {"count": 1, "mean": {"r²SCAN": -0.39, "PBEsol": -0.36, "RPBE": -0.38}, "methods'_agreement_beyond_0.05_eV": {"on_each_member's_sign": {"agree": 1, "disagree": 0}}}}}, "hops": [{"hop": 1, "cell": 1, "between_sites_of": "Nb", "barrier_eV": {"r²SCAN": 0.43, "PBEsol": 0.47, "RPBE": 0.46}, "end_over_start_eV": {"r²SCAN": -0.17, "PBEsol": -0.12, "RPBE": -0.01}, "substitution_energy_eV": {"r²SCAN": 0.01, "PBEsol": 0.04, "RPBE": 0.2}, "binding_to_the_vacancy_eV": {"r²SCAN": 0.19, "PBEsol": 0.18, "RPBE": 0.2}, "activation_over_the_host's_own_atom_eV": {"r²SCAN": -0.59, "PBEsol": -0.6, "RPBE": -0.66}, "barrier_of_the_host's_own_atom_eV": {"r²SCAN": 0.83, "PBEsol": 0.89, "RPBE": 0.91}, "vacancy's_formation_energy_with_no_guest_eV": {"r²SCAN": 2.83, "PBEsol": 2.92, "RPBE": 2.54}, "log10_of_the_hop's_rate_per_s": {"100 °C": {"r²SCAN": 7.1, "PBEsol": 6.5, "RPBE": 6.7, "spread": 0.6}, "400 °C": {"r²SCAN": 9.9, "PBEsol": 9.6, "RPBE": 9.7, "spread": 0.3}}, "in_r²SCAN": {"with_no_vacancy": {"distance_from_the_site_Å": 0.1, "neighbours": {"Nb": {"count": 8, "shortest_Å": 2.92, "mean_Å": 3.03}, "Ni": {"count": 7, "shortest_Å": 2.76, "mean_Å": 2.9}}, "charge_e": -0.05, "volume_Å³": 18.3, "moment_μB": 0.0}, "at_the_start": {"neighbours": {"Nb": {"count": 7, "shortest_Å": 2.87, "mean_Å": 3.07}, "Ni": {"count": 7, "shortest_Å": 2.72, "mean_Å": 2.88}}, "charge_e": 0.06, "volume_Å³": 18.9, "moment_μB": 0.0, "atoms_near": "Ni 2.01 -0.73 1.67; Ni 1.30 -2.47 -0.05; Ni 2.15 1.75 -0.65; Nb 0.28 0.92 -2.71; Ni -2.09 1.61 -1.18; Ni 0.36 -1.81 -2.24; Ni -1.77 -0.65 -2.22; Nb -0.40 -2.22 1.88; Nb 1.37 1.95 1.77; Ni 0.19 0.23 3.05; Nb -3.04 -0.46 0.15; Nb -1.89 2.01 1.54; Nb -1.39 -2.79 -0.74; Nb -0.35 3.24 -0.20; Ni -2.04 -0.37 2.60"}, "at_the_top": {"neighbours": {"Nb": {"count": 3, "shortest_Å": 2.84, "mean_Å": 3.07}, "Ni": {"count": 4, "shortest_Å": 2.54, "mean_Å": 2.59}}, "charge_e": 0.22, "volume_Å³": 20.2, "moment_μB": 0.0, "atoms_near": "Ni 0.90 -0.76 2.25; Ni 0.16 -2.53 0.41; Ni 1.19 2.29 -0.43; Ni -0.79 -1.77 -1.82; Nb -1.09 1.01 -2.42; Nb 0.26 1.98 2.19; Ni 1.44 -2.51 -1.68; Ni 2.59 -1.91 0.96; Nb -1.46 -2.00 2.32; Ni 1.55 1.33 -2.71; Nb -1.49 3.23 0.21; Nb 3.20 0.61 1.44"}, "moving_most_across_the_top": "the guest", "at_the_end": {"neighbours": {"Nb": {"count": 4, "shortest_Å": 2.94, "mean_Å": 3.13}, "Ni": {"count": 8, "shortest_Å": 2.58, "mean_Å": 2.71}}, "charge_e": 0.25, "volume_Å³": 18.3, "moment_μB": 0.0}, "jump_Å": 2.5, "neighbours_left_behind": 8, "other_atoms_that_moved_over_1_Å": [], "band": [[0.0, 0.0], [0.1, 0.0], [0.2, 0.09], [0.7, 0.29], [1.2, 0.4], [1.7, 0.28], [2.2, 0.07], [2.3, 0.02], [2.4, -0.07], [2.5, -0.13]], "moved_with_spin": false, "rise_in_the_cell's_pressure_from_start_to_top_GPa": 0.42, "estimated_change_at_a_relaxed_volume_eV": {"barrier": 0.01}}}, {"hop": 2, "cell": 1, "between_sites_of": "Nb", "barrier_eV": {"r²SCAN": 0.37, "PBEsol": 0.41, "RPBE": 0.37}, "end_over_start_eV": {"r²SCAN": -0.07, "PBEsol": -0.01, "RPBE": 0.01}, "substitution_energy_eV": {"r²SCAN": 0.3, "PBEsol": 0.34, "RPBE": 0.44}, "binding_to_the_vacancy_eV": {"r²SCAN": -0.06, "PBEsol": -0.05, "RPBE": -0.01}, "activation_over_the_host's_own_atom_eV": {"r²SCAN": -0.34, "PBEsol": -0.37, "RPBE": -0.4}, "barrier_of_the_host's_own_atom_eV": {"r²SCAN": 0.77, "PBEsol": 0.83, "RPBE": 0.78}, "vacancy's_formation_energy_with_no_guest_eV": {"r²SCAN": 2.2, "PBEsol": 2.27, "RPBE": 2.02}, "log10_of_the_hop's_rate_per_s": {"100 °C": {"r²SCAN": 7.9, "PBEsol": 7.4, "RPBE": 7.9, "spread": 0.5}, "400 °C": {"r²SCAN": 10.4, "PBEsol": 10.1, "RPBE": 10.4, "spread": 0.3}}, "in_r²SCAN": {"with_no_vacancy": {"distance_from_the_site_Å": 0.1, "neighbours": {"Nb": {"count": 5, "shortest_Å": 2.85, "mean_Å": 3.03}, "Ni": {"count": 8, "shortest_Å": 2.52, "mean_Å": 2.71}}, "charge_e": 0.27, "volume_Å³": 16.3, "moment_μB": 0.0}, "at_the_start": {"neighbours": {"Nb": {"count": 4, "shortest_Å": 2.82, "mean_Å": 3.07}, "Ni": {"count": 10, "shortest_Å": 2.52, "mean_Å": 2.78}}, "charge_e": 0.33, "volume_Å³": 16.6, "moment_μB": 0.0, "atoms_near": "Ni 0.29 -2.02 -1.48; Ni 1.71 0.23 -1.89; Ni 1.50 -0.31 2.23; Ni -0.87 -0.48 2.52; Ni 2.18 -1.76 -0.13; Nb -2.76 0.12 0.59; Ni 0.99 2.65 0.02; Ni -1.44 2.46 -0.16; Ni -2.08 -1.40 -1.45; Ni -1.62 -2.23 1.05; Ni -0.43 -0.10 -2.93; Nb -0.45 2.10 2.11; Nb 2.95 0.63 0.38; Ni -2.27 1.12 -2.01; Nb 0.24 2.41 -2.40"}, "at_the_top": {"neighbours": {"Nb": {"count": 3, "shortest_Å": 3.02, "mean_Å": 3.08}, "Ni": {"count": 6, "shortest_Å": 2.45, "mean_Å": 2.6}}, "charge_e": 0.38, "volume_Å³": 18.1, "moment_μB": 0.0, "atoms_near": "Ni -1.17 0.27 2.13; Ni -0.04 -1.08 -2.23; Ni 2.02 -1.02 -1.00; Ni 1.31 0.98 2.07; Ni -2.12 -1.51 0.67; Ni 1.23 1.09 -2.38; Nb -2.87 0.93 -0.06; Nb 2.61 1.50 -0.26; Nb -0.66 2.79 1.39; Ni -2.39 -0.51 -2.09; Ni 3.17 -0.68 1.10; Ni 0.65 -3.32 -0.81; Ni 0.68 3.46 -0.67"}, "moving_most_across_the_top": "the guest", "at_the_end": {"neighbours": {"Nb": {"count": 5, "shortest_Å": 3.08, "mean_Å": 3.25}, "Ni": {"count": 8, "shortest_Å": 2.45, "mean_Å": 2.66}}, "charge_e": 0.37, "volume_Å³": 17.1, "moment_μB": 0.0}, "jump_Å": 2.44, "neighbours_left_behind": 8, "other_atoms_that_moved_over_1_Å": [], "band": [[0.0, 0.0], [0.2, 0.08], [0.6, 0.23], [1.1, 0.31], [1.7, 0.2], [2.1, 0.01], [2.4, -0.1]], "moved_with_spin": false, "rise_in_the_cell's_pressure_from_start_to_top_GPa": 0.56, "estimated_change_at_a_relaxed_volume_eV": {"barrier": 0.02}}}, {"hop": 3, "cell": 2, "between_sites_of": "Ni", "no_barrier": "The guest hardly rests at its start, as its path rises by under 0.05 eV, on the band or in the single points.", "no_binding": "The pair falls from its start with hardly any barrier, so that is no resting place.", "substitution_energy_eV": {"r²SCAN": 1.08, "PBEsol": 1.21, "RPBE": 1.23}, "barrier_of_the_host's_own_atom_eV": {"r²SCAN": 0.36, "PBEsol": 0.36, "RPBE": 0.3}, "vacancy's_formation_energy_with_no_guest_eV": {"r²SCAN": 2.02, "PBEsol": 2.16, "RPBE": 1.91}, "in_r²SCAN": {"with_no_vacancy": {"distance_from_the_site_Å": 0.1, "neighbours": {"Nb": {"count": 6, "shortest_Å": 2.75, "mean_Å": 2.92}, "Ni": {"count": 6, "shortest_Å": 2.51, "mean_Å": 2.67}}, "charge_e": -0.16, "volume_Å³": 17.4, "moment_μB": 0.0}, "at_the_start": {"neighbours": {"Nb": {"count": 6, "shortest_Å": 2.76, "mean_Å": 2.99}, "Ni": {"count": 4, "shortest_Å": 2.42, "mean_Å": 2.61}}, "charge_e": -0.15, "volume_Å³": 19.3, "moment_μB": 0.0, "atoms_near": "Ni 1.84 0.88 1.30; Ni 2.34 0.60 -1.04; Ni -1.38 1.47 -1.73; Ni 0.76 2.37 -1.14; Nb 0.50 -0.70 -2.62; Nb -1.54 -2.38 -0.01; Nb -2.54 0.99 0.87; Nb -0.61 -1.18 2.56; Nb 0.21 2.88 1.16; Ni -0.45 1.34 2.83; Nb -2.38 -0.56 -2.45"}}}, {"hop": 4, "cell": 3, "between_sites_of": "Ni", "barrier_eV": {"r²SCAN": 0.11, "PBEsol": 0.11, "RPBE": 0.01}, "end_over_start_eV": {"r²SCAN": -0.71, "PBEsol": -0.7, "RPBE": -0.68}, "substitution_energy_eV": {"r²SCAN": 1.19, "PBEsol": 1.24, "RPBE": 1.36}, "binding_to_the_vacancy_eV": {"r²SCAN": 0.2, "PBEsol": 0.22, "RPBE": 0.22}, "activation_over_the_host's_own_atom_eV": {"r²SCAN": -0.39, "PBEsol": -0.36, "RPBE": -0.38}, "barrier_of_the_host's_own_atom_eV": {"r²SCAN": 0.3, "PBEsol": 0.25, "RPBE": 0.17}, "vacancy's_formation_energy_with_no_guest_eV": {"r²SCAN": 1.45, "PBEsol": 1.59, "RPBE": 1.39}, "log10_of_the_hop's_rate_per_s": {"100 °C": {"r²SCAN": 11.4, "PBEsol": 11.4, "RPBE": 12.8, "spread": 1.4}, "400 °C": {"r²SCAN": 12.3, "PBEsol": 12.3, "RPBE": 13.1, "spread": 0.8}}, "in_r²SCAN": {"with_no_vacancy": {"distance_from_the_site_Å": 0.3, "neighbours": {"Nb": {"count": 7, "shortest_Å": 2.77, "mean_Å": 2.93}, "Ni": {"count": 5, "shortest_Å": 2.5, "mean_Å": 2.68}}, "charge_e": -0.15, "volume_Å³": 17.6, "moment_μB": 0.0}, "at_the_start": {"neighbours": {"Nb": {"count": 7, "shortest_Å": 2.76, "mean_Å": 2.91}, "Ni": {"count": 4, "shortest_Å": 2.49, "mean_Å": 2.68}}, "charge_e": -0.25, "volume_Å³": 18.7, "moment_μB": 0.0, "atoms_near": "Ni -0.73 -0.58 2.32; Ni 2.31 -0.63 -0.92; Ni -2.34 0.55 -1.14; Nb -0.30 2.20 -1.64; Nb 0.22 -2.22 -1.68; Nb -2.50 -1.28 0.62; Nb 1.91 -0.54 2.13; Nb 2.26 1.84 0.02; Nb 0.07 1.95 2.25; Ni -0.87 -0.25 -2.87; Nb -0.13 -2.89 1.22"}, "at_the_top": {"neighbours": {"Nb": {"count": 6, "shortest_Å": 2.67, "mean_Å": 2.87}, "Ni": {"count": 3, "shortest_Å": 2.42, "mean_Å": 2.66}}, "charge_e": -0.2, "volume_Å³": 18.9, "moment_μB": 0.0, "atoms_near": "Ni -0.27 -1.21 2.08; Ni -1.89 -0.24 -1.63; Nb 0.22 1.52 -2.18; Nb 0.70 1.46 2.21; Nb 0.44 -2.42 -1.50; Nb -2.10 -1.97 0.29; Nb 2.70 1.24 -0.29; Ni 2.59 -1.05 -1.21; Nb 2.23 -1.17 1.70; Ni -1.95 2.28 -0.96; Ni 0.98 3.17 0.15; Nb -2.32 0.30 2.70"}, "moving_most_across_the_top": "the guest", "at_the_end": {"neighbours": {"Nb": {"count": 4, "shortest_Å": 2.72, "mean_Å": 2.88}, "Ni": {"count": 6, "shortest_Å": 2.45, "mean_Å": 2.6}}, "charge_e": 0.04, "volume_Å³": 17.4, "moment_μB": 0.0, "cell's_moment_μB": 2.4}, "jump_Å": 2.45, "neighbours_left_behind": 6, "other_atoms_that_moved_over_1_Å": [], "band": [[0.0, 0.0], [0.3, 0.07], [0.8, 0.11], [1.4, -0.06], [1.9, -0.36], [2.3, -0.6], [2.5, -0.68]], "moved_with_spin": false, "rise_in_the_cell's_pressure_from_start_to_top_GPa": 0.07, "estimated_change_at_a_relaxed_volume_eV": {"barrier": 0.0}}}], "run_times": ["r²SCAN relaxations and elastic bands in our DFT code, for a hop into a vacancy, 4 runs (99 atoms): 28 to 43 s each on one H200.", "searches for lower electronic states, and single points in r²SCAN, PBEsol and RPBE, in our DFT code, 7 runs (99 to 100 atoms): 40 to 126 s each on one H200.", "a search for paths on the learned potential PET-MAD-S 1.6, 4 runs (99 atoms): 75 to 603 s each on 4 vCPUs (AMD EPYC, Intel Xeon).", "r²SCAN relaxations and elastic bands in our DFT code, for a hop into a vacancy, 4 runs (99 atoms): 22 to 30 s each on one H100.", "searches for lower electronic states, and single points in r²SCAN, PBEsol and RPBE, in our DFT code, 8 runs (99 to 100 atoms): 40 to 155 s each on one H100.", "r²SCAN relaxations in our DFT code, of a guest on the host's site, 4 runs (100 atoms): 151 to 296 s each on 8 vCPUs (AMD EPYC 9755).", "r²SCAN relaxation of an element's crystal in our DFT code, 3 runs (1 atoms): 7 to 19 s each on 8 vCPUs (AMD EPYC).", "PBEsol relaxation of an element's crystal in our DFT code, 3 runs (1 atoms): 7 to 16 s each on 8 vCPUs (AMD EPYC).", "RPBE relaxation of an element's crystal in our DFT code, 3 runs (1 atoms): 6 to 20 s each on 8 vCPUs (AMD EPYC)."]}